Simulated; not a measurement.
{"formula": "YP5", "space_group": "P2_1/m", "property": "shifts of the vibrations at Γ with pressure", "method": {"name": "harmonic modes at Γ, from force constants by perturbation theory in r²SCAN, in cells with 1% less and more volume, with the shape and atoms relaxed", "program": "The DFT code, with our own scripts for the modes and their slopes", "known_error": "In our tests on 14 insulators without moments, half of 62 measured slopes, all under 10 cm⁻¹ per GPa, were met within 0.4, and nine in ten within 1.1."}, "notes": ["A Grüneisen parameter is −d ln ν/d ln V, and a slope is that times the frequency over the bulk modulus, both at zero pressure and 0 K.", "In our tests, two codes' Grüneisen parameters differed by up to 0.15 for lines above 170 cm⁻¹, and mostly by up to 0.4 for those from 90 to 150, and none under 90 was compared. For a line near 90 cm⁻¹ that pressure softens fast, they were −5.9 and −4.4.", "Polar modes are taken at their transverse frequencies.", "The cell's angles change too, so the axes' changes needn't add up to the volume's."], "caution": "The crystal's structure or ground state is in some doubt; see the notes after the results.", "structure": {"cell": {"a": 4.97, "b": 9.419, "c": 5.367, "beta": 102.24}, "sites": [["Y", "2e", 0.003, 0.25, 0.3475], ["P", "2e", 0.2809, 0.25, 0.8936], ["P", "4f", 0.2881, 0.5287, 0.4035], ["P", "4f", 0.3847, 0.5919, 0.0456]], "relaxed_in": "r²SCAN", "starting_structure": "a calculated one from the Materials Project"}, "values": {"highest_mode_slope_cm-1_per_GPa": 4.8, "highest_mode_gruneisen_parameter": 0.64, "least_gruneisen_parameter_of_modes_from_50_cm-1": 0.1, "modes": [{"frequency_cm-1": 104, "symmetry": "Ag", "allowed_in": "Raman", "gruneisen_parameter": 1.2, "slope_cm-1_per_GPa": 1.8, "kinetic_energy_and_motion": "Y 89%"}, {"frequency_cm-1": 114, "symmetry": "Ag", "allowed_in": "Raman", "gruneisen_parameter": 0.8, "slope_cm-1_per_GPa": 1.3, "kinetic_energy_and_motion": "Y 71%, P 29%"}, {"frequency_cm-1": 114, "symmetry": "Au", "allowed_in": "infrared", "gruneisen_parameter": 0.2, "slope_cm-1_per_GPa": 0.4, "kinetic_energy_and_motion": "P 100%"}, {"frequency_cm-1": 132, "symmetry": "Au", "allowed_in": "infrared", "gruneisen_parameter": 0.3, "slope_cm-1_per_GPa": 0.6, "kinetic_energy_and_motion": "P 95%"}, {"frequency_cm-1": 146, "symmetry": "Bu", "allowed_in": "infrared", "gruneisen_parameter": 0.6, "slope_cm-1_per_GPa": 1.3, "kinetic_energy_and_motion": "P 65%, Y 35%"}, {"frequency_cm-1": 149, "symmetry": "Ag", "allowed_in": "Raman", "gruneisen_parameter": 0.1, "slope_cm-1_per_GPa": 0.3, "kinetic_energy_and_motion": "P 94%"}, {"frequency_cm-1": 157, "symmetry": "Bu", "allowed_in": "infrared", "gruneisen_parameter": 0.9, "slope_cm-1_per_GPa": 2.1, "kinetic_energy_and_motion": "P 61%, Y 39%"}, {"frequency_cm-1": 158, "symmetry": "Au", "allowed_in": "infrared", "gruneisen_parameter": 0.6, "slope_cm-1_per_GPa": 1.4, "kinetic_energy_and_motion": "P 71%, Y 29%"}, {"frequency_cm-1": 159, "symmetry": "Bg", "allowed_in": "Raman", "gruneisen_parameter": 1.1, "slope_cm-1_per_GPa": 2.7, "kinetic_energy_and_motion": "Y 91%"}, {"frequency_cm-1": 196, "symmetry": "Bu", "allowed_in": "infrared", "gruneisen_parameter": 1.36, "slope_cm-1_per_GPa": 4.0, "kinetic_energy_and_motion": "P 70%, Y 30%"}, {"frequency_cm-1": 208, "symmetry": "Bu", "allowed_in": "infrared", "gruneisen_parameter": 1.83, "slope_cm-1_per_GPa": 5.6, "kinetic_energy_and_motion": "P 85%"}, {"frequency_cm-1": 208, "symmetry": "Bg", "allowed_in": "Raman", "gruneisen_parameter": 0.25, "slope_cm-1_per_GPa": 0.8, "kinetic_energy_and_motion": "P 94%"}, {"frequency_cm-1": 218, "symmetry": "Au", "allowed_in": "infrared", "gruneisen_parameter": 0.69, "slope_cm-1_per_GPa": 2.2, "kinetic_energy_and_motion": "P 100%"}, {"frequency_cm-1": 232, "symmetry": "Ag", "allowed_in": "Raman", "gruneisen_parameter": 1.95, "slope_cm-1_per_GPa": 6.7, "kinetic_energy_and_motion": "P 76%, Y 24%"}, {"frequency_cm-1": 240, "symmetry": "Au", "allowed_in": "infrared", "gruneisen_parameter": 1.41, "slope_cm-1_per_GPa": 5.0, "kinetic_energy_and_motion": "P 70%, Y 30%"}, {"frequency_cm-1": 258, "symmetry": "Bg", "allowed_in": "Raman", "gruneisen_parameter": 0.4, "slope_cm-1_per_GPa": 1.5, "kinetic_energy_and_motion": "P 98%"}, {"frequency_cm-1": 258, "symmetry": "Bu", "allowed_in": "infrared", "gruneisen_parameter": 0.75, "slope_cm-1_per_GPa": 2.9, "kinetic_energy_and_motion": "P 99%"}, {"frequency_cm-1": 277, "symmetry": "Ag", "allowed_in": "Raman", "gruneisen_parameter": 0.79, "slope_cm-1_per_GPa": 3.2, "kinetic_energy_and_motion": "P 94%"}, {"frequency_cm-1": 279, "symmetry": "Bu", "allowed_in": "infrared", "gruneisen_parameter": 0.9, "slope_cm-1_per_GPa": 3.7, "kinetic_energy_and_motion": "P 93%"}, {"frequency_cm-1": 293, "symmetry": "Bg", "allowed_in": "Raman", "gruneisen_parameter": 0.23, "slope_cm-1_per_GPa": 1.0, "kinetic_energy_and_motion": "P 99%"}, {"frequency_cm-1": 305, "symmetry": "Ag", "allowed_in": "Raman", "gruneisen_parameter": 0.4, "slope_cm-1_per_GPa": 1.8, "kinetic_energy_and_motion": "P 97%"}, {"frequency_cm-1": 404, "symmetry": "Bg", "allowed_in": "Raman", "gruneisen_parameter": 0.54, "slope_cm-1_per_GPa": 3.2, "kinetic_energy_and_motion": "P 99%; stretches P–P"}, {"frequency_cm-1": 423, "symmetry": "Au", "allowed_in": "infrared", "gruneisen_parameter": 0.5, "slope_cm-1_per_GPa": 3.1, "kinetic_energy_and_motion": "P 100%; stretches P–P"}, {"frequency_cm-1": 435, "symmetry": "Bu", "allowed_in": "infrared", "gruneisen_parameter": 0.53, "slope_cm-1_per_GPa": 3.5, "kinetic_energy_and_motion": "P 100%; stretches P–P"}, {"frequency_cm-1": 441, "symmetry": "Ag", "allowed_in": "Raman", "gruneisen_parameter": 0.56, "slope_cm-1_per_GPa": 3.7, "kinetic_energy_and_motion": "P 100%; stretches P–P"}, {"frequency_cm-1": 441, "symmetry": "Bg", "allowed_in": "Raman", "gruneisen_parameter": 0.51, "slope_cm-1_per_GPa": 3.4, "kinetic_energy_and_motion": "P 100%; stretches P–P"}, {"frequency_cm-1": 447, "symmetry": "Ag", "allowed_in": "Raman", "gruneisen_parameter": 0.41, "slope_cm-1_per_GPa": 2.7, "kinetic_energy_and_motion": "P 100%; stretches P–P"}, {"frequency_cm-1": 466, "symmetry": "Bg", "allowed_in": "Raman", "gruneisen_parameter": 0.61, "slope_cm-1_per_GPa": 4.2, "kinetic_energy_and_motion": "P 100%; stretches P–P"}, {"frequency_cm-1": 473, "symmetry": "Au", "allowed_in": "infrared", "gruneisen_parameter": 0.69, "slope_cm-1_per_GPa": 4.8, "kinetic_energy_and_motion": "P 100%; stretches P–P"}, {"frequency_cm-1": 475, "symmetry": "Ag", "allowed_in": "Raman", "gruneisen_parameter": 0.76, "slope_cm-1_per_GPa": 5.3, "kinetic_energy_and_motion": "P 100%; stretches P–P"}, {"frequency_cm-1": 477, "symmetry": "Bu", "allowed_in": "infrared", "gruneisen_parameter": 0.71, "slope_cm-1_per_GPa": 5.0, "kinetic_energy_and_motion": "P 100%; stretches P–P"}, {"frequency_cm-1": 482, "symmetry": "Bg", "allowed_in": "Raman", "gruneisen_parameter": 0.75, "slope_cm-1_per_GPa": 5.4, "kinetic_energy_and_motion": "P 100%; stretches P–P"}, {"frequency_cm-1": 506, "symmetry": "Ag", "allowed_in": "Raman", "gruneisen_parameter": 0.64, "slope_cm-1_per_GPa": 4.8, "kinetic_energy_and_motion": "P 100%; stretches P–P"}], "bulk_modulus_GPa": 67, "percent_change_of_axes_for_1_percent_of_volume": {"a": 0.46, "b": 0.21, "c": 0.28}}, "ground_state": {"method": "r²SCAN", "program": "dft", "energy_above_hull_meV_per_atom": 0, "magnetic_order": "none"}, "notes_on_the_results": {"notes": ["A separate calculation of its harmonic spectrum, by frozen waves, found no imaginary mode at its own wavevectors.", "The remaining notes are on the crystal's structure and ground state.", "In r²SCAN, a gap as narrow as this crystal's is often half the real one, or less."]}, "run_times": {"this_property": ["r²SCAN relaxation in a fixed cell, 7 runs (12 atoms, 168 k-points): from 6 s (1 step) to 17 s (5 steps) on 16 vCPUs (AMD EPYC), summing to 88 s.", "r²SCAN DFPT Γ-point phonons with their ground state, 3 runs (12 atoms, 108 k-points): 17 to 25 s each on 16 vCPUs (AMD EPYC), summing to 64 s.", "Together these used 41 vCPU-minutes."]}}